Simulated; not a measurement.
{"formula": "KHF", "space_group": "C2/m", "property": "effective masses", "method": {"name": "r²SCAN+rVV10 without spin–orbit coupling or phonons, as the bare bands' conductivity masses, averaged over each edge's carriers at 300 K", "program": "The DFT code and BoltzTraP2 26.3.1", "known_error": "We have no test on bands as narrow as its holes', whose masses depend strongly on the functional, and whose real carriers often hop as small polarons, while in our tests the electrons' masses of 12 semiconductors were 8% off HSE06's."}, "notes": ["A carrier's mass is the harmonic mean over directions.", "The distance to the next band is the least at one k-point, among the states within 0.1 eV of the edge.", "Coordinates of k are in the reciprocal axes of the conventional cell.", "The remaining notes are on the crystal's structure and ground state.", "The gap in r²SCAN+rVV10 is typically 20 to 30% too narrow, by our tests."], "values": {"electron_mass_mₑ": 1.3, "electron_masses_by_direction_mₑ": {"at 5° from c": 0.89, "along b": 1.3, "at 5° from the normal to the bc plane": 2.5}, "electron_density_of_states_mass_mₑ": 1.4, "effective_density_of_conduction_states_at_300_K_per_cm3": 4e+19, "conduction_bottom_at": "zone-boundary point k = (0, 0, 0.5)", "distance_to_the_next_conduction_band_eV": 2.67, "hole_mass_mₑ": 7.3, "hole_masses_by_direction_mₑ": {"at 13° from c": 5.5, "along b": 6.3, "at 13° from the normal to the bc plane": 14}, "hole_density_of_states_mass_mₑ": 13, "effective_density_of_valence_states_at_300_K_per_cm3": 1.2e+21, "valence_top_at": "zone-boundary point k = (1, 0, 0)", "distance_to_the_next_valence_band_eV": 0.0}, "structure": {"cell": {"a": 14.915, "b": 3.658, "c": 3.694, "beta": 88.38}, "sites": [["K", "4i", 0.1599, 0, 0.2594], ["H", "4i", 0.4796, 0, 0.4421], ["F", "4i", 0.3347, 0, 0.2387]], "relaxed_in": "r²SCAN+rVV10", "starting_structure": "a calculated one from the Alexandria database"}, "ground_state": {"method": "r²SCAN+rVV10", "program": "dft", "energy_above_hull_meV_per_atom": 50, "magnetic_order": "none"}, "run_times": {"this_property": ["r²SCAN+rVV10 single point with band energies (6 atoms, 100 k-points, bands at 152 k-points): 11 s on 4 vCPUs (Intel Xeon).", "r²SCAN+rVV10 single point with band energies, 4 runs (6 atoms, 100 k-points): from 4 s (bands at 261 k-points) to 8 s (bands at 320 k-points) on 16 vCPUs, summing to 23 s.", "BoltzTraP2, band interpolation and Boltzmann transport (6 atoms, 7 bands, 673 irreducible k-points): 16 s on 4 vCPUs (AMD EPYC).", "Together these used 7.9 vCPU-minutes."]}}